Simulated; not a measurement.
{"title": "A matched pair for the selective deposition of Ru: Ru(acac)₃, with AcOH as the inhibitor, on Ru(0001) and on SiO₂", "precursor": "Ru(acac)₃ [tris(acetylacetonato)ruthenium]", "inhibitor": "AcOH [acetic acid]", "co-reactant": "H₂ [hydrogen]", "series": ["Selective deposition: each precursor, after AcOH [acetic acid], on two surfaces. The first is bare Ru(0001), and the second is amorphous SiO₂ with 4.1 OH per nm²", "Selective deposition: Ru(acac)₃ [tris(acetylacetonato)ruthenium], after each inhibitor, on two surfaces. The first is bare Ru(0001), and the second is amorphous SiO₂ with 4.1 OH per nm²"], "method": "Plane-wave PAW DFT, on periodic slabs. Learned potentials quenched any glass and proposed the poses and paths, and r²SCAN+rVV10 refined the lowest, so it gives the structures, bond lengths and charges. The other functionals' energies are single points on those structures, with hybrids only where the slab has a gap. A lower pose or path may exist, and only a few sorts of first reaction were searched. On a layer those were up to three sorts at what is left of the surface, and one attack on the inhibitor.", "known_errors": "Such calculations failed our test of whether they predict a measured selectivity. A kinetic rule, which we fixed beforehand, turned their energies into a call of growth on one surface, on the other, or with no selectivity. It was right for 22 of 50 published cases (44%), where always saying “no selectivity” is right for 25. Of the 25 selective cases it got 6 and had 3 backwards, and it called 9 of the other 25 selective. Where all the functionals agreed it was right for 19 of 38. On 24 further cases it got 11, as does that same guess. This tests the slabs, the energies and that rule together, and says nothing of any one energy's accuracy. The simpler comparisons of rates that are given here weren't tested themselves, and neither they nor the methods' agreement should be read as a forecast of whether or where a film grows. Each surface is one small, ideal patch, which is taken to stay as it is. A rate is that of the most reactive site that was found, however scarce, so a face with few such sites can seem as reactive as one with many. Steps, grain boundaries, dirt, later reactions, the precursor's decomposition in the gas and the growth of nuclei are left out, so a ratio of first steps' rates isn't a film's selectivity. This method's transition states missed our check against measurements: r²SCAN+rVV10 put 18 of 19, mostly of small molecules on silicon and metals, lower against the gas than experiments do, and was off by 0.38 eV on average (76% of their mean size, or 3.7 decades in a rate at 250 °C), and rev-vdW-DF2 by 0.30 eV (59%). A second check judged r²SCAN+rVV10's mean errors by pass marks that we fixed beforehand. Its measurements are mostly of small molecules, and its desorptions mostly of weakly bound ones, near 200 K. The 55 free-energy barriers to desorption from metals were 22% off, mostly too high, which passes, but is no better than guessing one value for all (rev-vdW-DF2 was 30% off, mostly too low, and misses). Without Au and Ag r²SCAN+rVV10's error is 32%, which would miss. The 31 on bare oxides and graphite were 18% off, which passes (rev-vdW-DF2 was 29% off, and misses). The 20 prefactors of desorption were 1.5 decades off, mostly too high, which only just passes, but is no better than guessing one value for all. The 16 free-energy barriers to a first reaction on metals were 26% off, mostly too low, which misses (rev-vdW-DF2 was 26% off, mostly too low, and misses). The 14 free-energy barriers to a layer's decomposition on metals were 51% off, mostly too high, which misses, and is no better than guessing one value for all (rev-vdW-DF2 was 50% off, and misses). The worst was four times too high, in a perfect layer that left its fragments no free site, and 3 more layers gave no value. The 10 chances that a precursor reacts at a collision were 4.2 decades off, too high in 8, which misses, and is no better than guessing one value for all (rev-vdW-DF2 was 4.0 decades off, too high in 8, and misses). About half of those references are our estimates from the dose that saturates a face, whereas the calculation is for its best site. The 12 chances that H₂ or CH₄ reacts at a collision with a metal were 1.6 decades off, too high in 12, which passes (rev-vdW-DF2 was 1.0 decades off, too high in 10, and passes). The 43 full layers' densities were 27% off, which misses. On metals the outcome was right for 42 of 43 molecules that react on heating, and 18 of 27 that leave whole, which misses. Another 5 of its slowest cases hadn't ended. No rate was checked for a precursor of Mo, Ru or Hf, on a native oxide, or for any precursor on a layer. The SiO₂ slab isn't in its lowest form. The values here count from the slab as it was prepared, unless they say otherwise.", "definitions": "Energies are electronic ones, in eV, with no zero-point term. A binding energy, a top and a reaction energy count from the surface and the molecule apart, and are negative where they lie lower. A reaction's top is its highest saddle, or what stands in for one, and its products may lie higher still. Its barrier is that top above the whole molecule's bound state, as it's given. No barrier was searched between that state and the gas or a path's start, so the desorption barrier is taken as the binding's size. A reaction's values are those of the site where its path was followed, and its product may lie lower at another. A table of the fastest reaction's rates takes each method's own fastest at each temperature. But on a layer each reaction's way in from the gas was followed too, and gives the top where it's the harder step. A layer's loss counts from the intact layer, with any co-reactant apart. It's that of one of the better-held molecules, so a weaker one may go sooner, and the last ones later. A method that has no value for it is given r²SCAN+rVV10's in the fates. Those and the uptakes are a freshly dosed layer's, before any co-reactant. A star marks what is bound to the surface, and ·H a molecule or ligand that has taken up a hydrogen.", "rates": {"about": "Rates are by transition-state theory, from each named method's energies on r²SCAN+rVV10's structures, with a value for each temperature. The spread is the range of the methods' logarithms. rev-vdW-DF2 and optB88-vdW are close kin, so their agreement shows little. Gases are ideal, with their translation, rigid rotation, symmetry number and spin. Calculated vibrations are r²SCAN+rVV10's harmonic ones, of the whole molecule and of the surface's light atoms that it engages. A small imaginary one counts as real, and any under 50 cm⁻¹ is raised to that. Estimated vibrations come from a rule of ours, which turns a gas's rigid motions into soft vibrations and is fitted to calculated ones, so their prefactors are only typical ones. On 919 calculated states, most of them outside that fit, it misses the free energy's thermal part by 12% on average (about 13-fold in a rate at 280 °C), and by far more with bulky ligands, so it's shifted to match a like calculated state where there is one. For a bulky precursor that is bonded or reacting on an insulator's layer, that shift instead comes from fits of ours to how tightly its structure is held, made on about 4,000 calculated states. With each face left out in turn, they miss those states' thermal part by 5% on average (about threefold in a rate at 250 °C). They're less sure in the most crowded states, and at a top that is no saddle. On a conductor's layer the same fits are used, and are less sure, since they were made on insulators. They're corrected there by half of their mean miss on the clean face, for that precursor or else for others. Every site is taken to cover 0.2 nm², to match the calculated one, to ignore its neighbours and to trap each molecule that strikes it while it's empty. Desorption follows from that by detailed balance. “At once” marks a constant over kT/h, about 10¹³ s⁻¹, where this theory fails and no spread is given. A reaction's rate is how fast an unreacted site is converted for good, if that were its only reaction. A product can fall back until its by-product leaves, or until a further step uses it up, which is assumed to take a second. Only the time that a site spends unreacted is counted, so a rate can exceed that step's. A layer's group that leaves as a molecule counts as lost only once it's in the gas. An H atom that splits off an arriving molecule on a metal is assumed not to return. The rate includes the wait for a molecule, so it can't exceed the collisions, and methods that all reach that limit may still differ on the barrier. Tunnelling, other conformers and a weakly bound molecule's free gliding are left out, so the spread isn't the whole error. These are single steps on an ideal face, and not rates of growth.", "celsius": [150, 250, 350], "pressures_Pa": {"precursor": 10, "inhibitor": 100, "co-reactant": 100}}, "surfaces": {"Ru(0001)": {"is": "bare Ru(0001)", "work_function_eV": {"r²SCAN+rVV10": 5.14}}, "SiO₂": {"is": "amorphous SiO₂ with 4.1 OH per nm²", "note": "This is one patch of 1.5 nm² of one glass, whose sites differ from each other and from other patches'. It has strained small rings, and hollows about 5 Å deep.", "slab's_band_edges_from_the_vacuum_eV": {"r²SCAN+rVV10": {"highest_filled": -8.15, "lowest_empty": -1.93}, "HSE06-D3(BJ)": {"highest_filled": -9.09, "lowest_empty": -1.75}}}}, "precursor_on_the_clean_surfaces": {"Ru(0001)": {"cell": "1.57 nm², 100 atoms before the gas, 3×3 k-points and 540 eV", "doubts": ["Some of these results are doubtful; see the notes after them."], "whole_molecule": {"held_by": "3 bonds between its Ru and the face's Ru, 5 bonds between its O and the face's Ru and 4 bonds between its C and the face's Ru", "shortest_distances_Å": {"its Ru to the face's Ru": 2.56, "its O to the face's Ru": 2.08, "its C to the face's Ru": 2.2}, "its_most_stretched_bond": "Ru–O, by 118%", "bader_charge_of_the_bound_molecule_e": -1.38, "binding_energy_eV": {"r²SCAN+rVV10": -4.89, "rev-vdW-DF2": -4.02, "optB88-vdW": -3.92, "spread": "0.97 eV (20%)"}, "vibrations": "calculated", "desorption": {"log10_prefactor_per_second_at_250_C": 22.9, "log10_rate_constant_per_second": {"r²SCAN+rVV10": [-36.3, -24.9, -17.3], "rev-vdW-DF2": [-26.0, -16.6, -10.3], "optB88-vdW": [-24.7, -15.5, -9.4], "spread": [11.6, 9.4, 7.9]}}}, "fastest_reaction_by_r²SCAN+rVV10_at_250_C": {"equation": "Ru(acac)₃ → C₁₅H₂₀O₆Ru* + H*, by C–H scission", "doubts": ["Some of these results are doubtful; see the notes after them."], "sort": "scission of one of its C–H bonds", "lengths_at_its_top_Å": {"C–H, parting": 1.4}, "bader_charge_of_the_gas's_atoms_at_its_end_e": -1.54, "vibrations": "calculated", "log10_prefactor_per_second_at_250_C": 12.4, "notes_on_the_results": {"doubts": ["By r²SCAN+rVV10 at 250 °C its H could return within a second, so its rate holds only if that H is carried off.", "Its reaction energy is that of a lower form of the product, to which no way was calculated."]}}, "other_reactions": [{"equation": "Ru(acac)₃ → Ru(acac)₂* + acac*", "doubts": ["Some of these results are doubtful; see the notes after them."], "notes_on_the_results": {"doubts": ["At 250 °C its product mostly falls back.", "Its saddle is that of one stage of the reaction, and wasn't joined to the reactants and the product, so a higher one may lie on the way.", "On its path the molecule comes near its periodic image, so the values include that contact."]}}], "notes_on_the_results": {"doubts": ["The bound molecule comes within 2.9 Å of its periodic image, so its energy includes that contact.", "The bound molecule has a bond far longer than in the gas (Ru–O, by 118%), so it's only loosely called whole. Its binding, and the barriers that count from it, are those of a molecule that has already opened or partly come apart."]}}, "SiO₂": "It isn't given here."}, "inhibitor_on_the_clean_surfaces": {"Ru(0001)": {"cell": "1.01 nm², 64 atoms before the gas, 3×3 k-points and 540 eV", "whole_molecule": {"held_by": "1 bond between its O and the face's Ru", "shortest_distances_Å": {"its O to the face's Ru": 2.15}, "its_most_stretched_bond": "O–H, by 4%", "bader_charge_of_the_bound_molecule_e": -0.04, "binding_energy_eV": {"r²SCAN+rVV10": -1.11, "rev-vdW-DF2": -0.92, "optB88-vdW": -0.95, "spread": "0.19 eV (17%)"}, "vibrations": "calculated", "desorption": {"log10_prefactor_per_second_at_250_C": 16.7, "log10_rate_constant_per_second": {"r²SCAN+rVV10": [4.2, 6.6, 8.2], "rev-vdW-DF2": [6.4, 8.4, 9.7], "optB88-vdW": [6.1, 8.1, 9.5], "spread": [2.2, 1.8, 1.5]}}}, "fastest_reaction_by_r²SCAN+rVV10_at_250_C": {"equation": "AcOH → OAc* + H*, by O–H scission", "doubts": ["Some of these results are doubtful; see the notes after them."], "sort": "scission of its O–H bond", "lengths_at_its_top_Å": {"O–H, parting": 1.25}, "bader_charge_of_the_gas's_atoms_at_its_end_e": -0.89, "reaction_energy_eV": {"r²SCAN+rVV10": -2.26, "rev-vdW-DF2": -1.93, "optB88-vdW": -1.94, "spread": "0.33 eV (15%)"}, "vibrations": "calculated and estimated", "log10_prefactor_per_second_at_250_C": 12.8, "notes_on_the_results": {"doubts": ["Its reaction energy is that of a lower form of the product, to which no way was calculated."]}}, "other_reactions": [{"equation": "AcOH → C₂H₃O₂* + H*, by C–H scission", "doubts": ["Some of these results are doubtful; see the notes after them."], "r²SCAN+rVV10": {"reaction_energy_eV": -1.68}, "notes_on_the_results": {"doubts": ["Its reaction energy is that of a lower form of the product, to which no way was calculated."]}}]}, "SiO₂": {"cell": "1.45 nm², 101 atoms before the gas, 1×1 k-points and 540 eV", "whole_molecule": {"held_by": "2 hydrogen bonds between its O and the face's H and 1 hydrogen bond between its H and the face's O", "shortest_distances_Å": {"its O to the face's H": 1.74, "its H to the face's O": 1.82}, "bader_charge_of_the_bound_molecule_e": 0.03, "binding_energy_eV": {"r²SCAN+rVV10": -1.1, "rev-vdW-DF2": -1.05, "optB88-vdW": -1.18, "HSE06-D3(BJ)": -1.12, "ωB97M-V": -1.06, "spread": "0.13 eV (12%)"}, "vibrations": "calculated", "desorption": {"log10_prefactor_per_second_at_250_C": 17.8, "log10_rate_constant_per_second": {"r²SCAN+rVV10": [5.9, 8.2, 9.7], "rev-vdW-DF2": [6.5, 8.7, 10.1], "optB88-vdW": [4.9, 7.4, 9.0], "HSE06-D3(BJ)": [5.7, 8.0, 9.6], "ωB97M-V": [6.4, 8.6, 10.0], "spread": [1.6, 1.3, 1.1]}}}, "fastest_reaction_by_r²SCAN+rVV10_at_250_C": {"equation": "OH* + AcOH → OAc* + H₂O", "sort": "condensation of its O–H with the face's O–H group", "lengths_at_its_top_Å": {"O–H, parting": 1.17, "Si–O, parting": 1.78, "H–O, forming": 1.22, "Si–O, forming": 1.84}, "reaction_energy_with_the_by_product_in_the_gas_eV": {"r²SCAN+rVV10": 0.02, "rev-vdW-DF2": 0.08, "optB88-vdW": -0.01, "HSE06-D3(BJ)": 0.03, "ωB97M-V": -0.02, "spread": "0.10 eV"}, "the_same_with_the_product_settled_to_a_lower_form_which_the_rates_do_not_use_eV": {"r²SCAN+rVV10": -0.14, "rev-vdW-DF2": -0.14, "optB88-vdW": -0.2, "HSE06-D3(BJ)": -0.17, "ωB97M-V": -0.16, "spread": "0.06 eV (43%)"}, "desorption_barrier_of_the_by_product_eV": {"r²SCAN+rVV10": 0.55, "rev-vdW-DF2": 0.53, "optB88-vdW": 0.59, "HSE06-D3(BJ)": 0.54, "ωB97M-V": 0.48, "spread": "0.11 eV (20%)"}, "vibrations": "calculated", "log10_prefactor_per_second_at_250_C": 12.2}, "other_reactions": [{"equation": "AcOH → OAc* + H*, by O–H scission, opening one of the face's Si–O bonds", "doubts": ["Its top is the highest structure on the lowest way through all that DFT's search calculated, and may be no true saddle.", "Some of these results are doubtful; see the notes after them."], "r²SCAN+rVV10": {"reaction_energy_eV": -0.92}, "notes_on_the_results": {"doubts": ["At 250 °C its product mostly falls back.", "Its top has no imaginary vibration among the atoms that were moved, so it's very flat, or needs more of the face to move."]}}]}}, "inhibitor_layers": {"Ru(0001)": {"form": "a layer of C₂H₃O₂ from AcOH, held by O–Ru bonds (AcOH → C₂H₃O₂* + ½ H₂)", "molecules_in_the_cell": 12, "molecules_per_nm2": 7.6, "height_Å": 4.6, "bonds_to_the_face": {"O–Ru": {"for_each_molecule": 2.0, "mean_Å": 2.08}}, "share_of_the_face_hidden_from_above": 0.99, "widest_opening_from_above_Å": 0.4, "widest_opening_with_one_missing_Å": 2.1, "energy_of_adding_the_first_eV": {"r²SCAN+rVV10": -1.55, "rev-vdW-DF2": -1.35, "optB88-vdW": -1.44, "spread": "0.20 eV (13%)"}, "loss_by_heat": {"equation": "C₂H₃O₂* → C₂H₃O* + O*", "doubts": ["An acid's layer on a metal may also decompose by C–H scission, which wasn't searched, and so may go far sooner than this.", "Some of these results are doubtful; see the notes after them."], "reaction_energy_eV": {"r²SCAN+rVV10": 2.07, "rev-vdW-DF2": 2.01, "optB88-vdW": 2.04, "spread": "0.06 eV (3%)"}, "vibrations": "calculated and estimated", "log10_rate_of_crossing_its_top_per_molecule_per_second": {"r²SCAN+rVV10": [-19.1, -12.9, -8.7], "rev-vdW-DF2": [-18.3, -12.3, -8.2], "optB88-vdW": [-19.3, -13.0, -8.8], "spread": [1.0, 0.7, 0.6]}, "notes_on_the_results": {"doubts": ["By r²SCAN+rVV10 at 250 °C its product mostly falls back, so its rate of crossing is an upper limit on its decomposing by this path.", "In C₂H₃O₂* → C₂H₃O* + O* nothing was followed to the gas. Its products lie where the path ended, which may be far above their lowest places. So the molecule may decompose nearly as fast as it crosses that top."]}}, "loss_by_H₂": {"equation": "C₂H₃O₂* + H₂ → AcOH + H*", "doubts": ["Some of these results are doubtful; see the notes after them."], "reaction_energy_with_the_by_product_in_the_gas_eV": {"r²SCAN+rVV10": 1.78, "rev-vdW-DF2": 1.55, "optB88-vdW": 1.76, "spread": "0.23 eV (13%)"}, "vibrations": "calculated", "notes_on_the_results": {"doubts": ["This is of H₂'s binding. The face has rearranged under the bound molecule, in that 1 of its Ru–O bonds parted. The binding includes that, and no barrier to it was searched for."]}}}, "SiO₂": {"form": "a layer of C₂H₃O₂ from AcOH, held by O–Si bonds, in place of some of the face's OH (AcOH + OH* → C₂H₃O₂* + H₂O)", "molecules_in_the_cell": 5, "molecules_per_nm2": 3.4, "height_Å": 2.2, "bonds_to_the_face": {"O–Si": {"for_each_molecule": 1.0, "mean_Å": 1.65}}, "hydrogen_bonds": {"the face's O–H to its O": {"for_each_molecule": 0.2, "mean_Å": 1.73}}, "share_of_the_face_hidden_from_above": 0.6, "widest_opening_from_above_Å": 4.5, "widest_opening_with_one_missing_Å": 7.0, "face's_protons_left_in_the_cell": {"O–H": 1}, "energy_of_adding_the_first_eV": {"r²SCAN+rVV10": -0.14, "rev-vdW-DF2": -0.14, "optB88-vdW": -0.2, "HSE06-D3(BJ)": -0.17, "ωB97M-V": -0.16, "spread": "0.06 eV (43%)"}, "loss_by_heat": {"equation": "C₂H₃O₂* + H* → AcOH", "doubts": ["Some of these results are doubtful; see the notes after them."], "reaction_energy_with_the_by_product_in_the_gas_eV": {"r²SCAN+rVV10": 1.58, "rev-vdW-DF2": 1.35, "optB88-vdW": 1.54, "HSE06-D3(BJ)": 1.57, "ωB97M-V": 1.6, "spread": "0.25 eV (16%)"}, "vibrations": "calculated", "log10_rate_per_molecule_per_second": {"r²SCAN+rVV10": [0.2, 3.3, 5.2], "rev-vdW-DF2": [2.6, 4.8, 6.3], "optB88-vdW": [0.8, 3.9, 5.8], "HSE06-D3(BJ)": [0.0, 2.8, 4.6], "ωB97M-V": [0.0, 3.3, 5.2], "spread": [2.6, 2.0, 1.7]}, "notes_on_the_results": {"doubts": ["The step C₂H₃O₂* + H* → AcOH uses up a cell's 1 remaining acidic H, so by itself it can take at most 1 of its 5 molecules, and only thins the layer.", "The layer is crowded, in that its weakest molecule gains 0.3 eV less than a lone one in r²SCAN+rVV10. Any one molecule's loss can relieve that, so a fast loss may only thin the layer."]}}, "loss_by_H₂": {"equation": "C₂H₃O₂* + H₂ → AcOH + H*", "doubts": ["Some of these results are doubtful; see the notes after them."], "reaction_energy_with_the_by_product_in_the_gas_eV": {"r²SCAN+rVV10": 1.15, "rev-vdW-DF2": 1.04, "optB88-vdW": 1.22, "HSE06-D3(BJ)": 1.04, "ωB97M-V": 1.14, "spread": "0.18 eV (16%)"}, "vibrations": "calculated", "notes_on_the_results": {"doubts": ["The layer is crowded, in that its weakest molecule gains 0.3 eV less than a lone one in r²SCAN+rVV10. Any one molecule's loss can relieve that, so a fast loss may only thin the layer."]}}}}, "precursor_on_a_full_layer": {"Ru(0001)": {"cell": "1.57 nm², with 184 atoms in the slab and its layer, 2×2 k-points and a cutoff of 540 eV", "whole_molecule": {"held_by": "no bond or hydrogen bond, going by distances", "shortest_distances_Å": {"its H to an inhibitor's H": 2.18}, "height_of_its_Ru_above_the_undisturbed_layer's_highest_heavy_atom_Å": 4.6, "bader_charge_of_the_bound_molecule_e": -0.16, "binding_energy_eV": {"r²SCAN+rVV10": -0.62, "rev-vdW-DF2": -0.57, "optB88-vdW": -0.87, "spread": "0.30 eV (48%)"}, "vibrations": "estimated", "desorption": {"log10_rate_constant_per_second": {"r²SCAN+rVV10": ["at once", "at once", "at once"], "rev-vdW-DF2": ["at once", "at once", "at once"], "optB88-vdW": [10.5, 12.3, "at once"]}}}, "fastest_reaction_by_r²SCAN+rVV10_at_250_C": {"equation": "Ru(acac)₃ → C₁₅H₂₀O₆Ru* + H*, by C–H scission", "doubts": ["Its way in between the inhibitors wasn't followed all the way from the gas, and may have a higher point.", "Some of these results are doubtful; see the notes after them."], "sort": "scission of one of its C–H bonds", "lengths_at_its_top_Å": {"C–H, parting": 1.69}, "reaction_energy_eV": {"r²SCAN+rVV10": 0.81, "rev-vdW-DF2": 0.9, "optB88-vdW": 0.63, "spread": "0.27 eV (33%)"}, "vibrations": "estimated", "log10_prefactor_per_second_at_250_C": 10.2, "notes_on_the_results": {"doubts": ["Its product has a RuC₁₅H₂₀O₆ with no bond to the face or the layer. Whether that would stay wasn't calculated.", "The search moved inhibitors by up to 2.0 Å across the face, and the energies include that. No barrier to those moves was calculated, so the layer may block more than this shows."]}}}, "SiO₂": {"note": "These take the layer as given, though r²SCAN+rVV10 doesn't show it to stay at 150 or 250 or 350 °C.", "cell": "1.45 nm², with 126 atoms in the slab and its layer, 1×1 k-points and a cutoff of 540 eV", "doubts": ["Some of these results are doubtful; see the notes after them."], "whole_molecule": {"held_by": "no bond or hydrogen bond, going by distances", "shortest_distances_Å": {"its O to an inhibitor's H": 2.11}, "height_of_its_Ru_above_the_undisturbed_layer's_highest_heavy_atom_Å": 0.4, "bader_charge_of_the_bound_molecule_e": 0.04, "binding_energy_eV": {"r²SCAN+rVV10": -1.28, "rev-vdW-DF2": -1.08, "optB88-vdW": -1.71, "HSE06-D3(BJ)": -1.26, "spread": "0.63 eV (49%)"}, "vibrations": "estimated", "desorption": {"log10_prefactor_per_second_at_250_C": 19.3, "log10_rate_constant_per_second": {"r²SCAN+rVV10": [5.4, 8.1, 9.9], "rev-vdW-DF2": [7.7, 9.9, 11.4], "optB88-vdW": [0.3, 3.9, 6.4], "HSE06-D3(BJ)": [5.6, 8.2, 10.0], "spread": [7.4, 6.0, 5.0]}}}, "fastest_reaction_by_r²SCAN+rVV10_at_250_C": {"equation": "O–H* + Ru(acac)₃ → O–Ru(acac)₂* + Hacac", "doubts": ["Some of these results are doubtful; see the notes after them."], "sort": "exchange of its acac with the face's O–H", "lengths_at_its_top_Å": {"O–H, parting": 1.23, "H–O, forming": 1.17, "Ru–O, forming": 2.23}, "reaction_energy_with_the_by_product_in_the_gas_eV": {"r²SCAN+rVV10": 0.97, "rev-vdW-DF2": 1.04, "optB88-vdW": 0.69, "HSE06-D3(BJ)": 0.96, "spread": "0.35 eV (36%)"}, "vibrations": "estimated", "log10_prefactor_per_second_at_250_C": 10.4, "notes_on_the_results": {"doubts": ["Its saddle wasn't followed down to the reactants and the products."]}}, "notes_on_the_results": {"doubts": ["The bound precursor comes within 2.7 Å of its periodic image, so its energy includes that contact."]}}}, "precursor_on_a_layer_with_one_molecule_missing": {"Ru(0001)": {"cell": "1.57 nm², with 177 atoms in the slab and its layer, 2×2 k-points and a cutoff of 540 eV", "whole_molecule": {"held_by": "no bond or hydrogen bond, going by distances", "shortest_distances_Å": {"its H to the face's Ru": 2.71}, "height_of_its_Ru_above_the_undisturbed_layer's_highest_heavy_atom_Å": 3.2, "bader_charge_of_the_bound_molecule_e": -0.15, "binding_energy_eV": {"r²SCAN+rVV10": -1.12, "rev-vdW-DF2": -0.94, "optB88-vdW": -1.38, "spread": "0.44 eV (39%)"}, "vibrations": "estimated", "desorption": {"log10_prefactor_per_second_at_250_C": 19.6, "log10_rate_constant_per_second": {"r²SCAN+rVV10": [7.5, 9.9, 11.4], "rev-vdW-DF2": [9.8, 11.7, 12.9], "optB88-vdW": [4.5, 7.4, 9.3], "spread": [5.3, 4.3, 3.6]}}}, "fastest_reaction_by_r²SCAN+rVV10_at_250_C": {"equation": "Ru(acac)₃ → C₁₅H₂₀O₆Ru* + H*, by C–H scission", "doubts": ["Some of these results are doubtful; see the notes after them."], "sort": "scission of one of its C–H bonds", "lengths_at_its_top_Å": {"C–H, parting": 1.64}, "reaction_energy_eV": {"r²SCAN+rVV10": -0.28, "rev-vdW-DF2": 0.16, "optB88-vdW": -0.14, "spread": "0.44 eV (157%)"}, "vibrations": "estimated", "log10_prefactor_per_second_at_250_C": 9.8, "notes_on_the_results": {"doubts": ["By r²SCAN+rVV10 at 250 °C its H could return within a second, so its rate holds only if that H is carried off."]}}}, "SiO₂": {"note": "These take the layer as given, though r²SCAN+rVV10 doesn't show it to stay at 150 or 250 or 350 °C.", "cell": "1.45 nm², with 121 atoms in the slab and its layer, 1×1 k-points and a cutoff of 540 eV", "doubts": ["Some of these results are doubtful; see the notes after them."], "whole_molecule": {"held_by": "no bond or hydrogen bond, going by distances", "shortest_distances_Å": {"its O to an inhibitor's H": 2.08}, "height_of_its_Ru_above_the_undisturbed_layer's_highest_heavy_atom_Å": 0.4, "bader_charge_of_the_bound_molecule_e": 0.03, "binding_energy_eV": {"r²SCAN+rVV10": -1.21, "rev-vdW-DF2": -1.03, "optB88-vdW": -1.61, "HSE06-D3(BJ)": -1.19, "spread": "0.58 eV (48%)"}, "vibrations": "estimated", "desorption": {"log10_prefactor_per_second_at_250_C": 19.3, "log10_rate_constant_per_second": {"r²SCAN+rVV10": [6.2, 8.7, 10.4], "rev-vdW-DF2": [8.4, 10.5, 11.9], "optB88-vdW": [1.4, 4.9, 7.1], "HSE06-D3(BJ)": [6.5, 8.9, 10.6], "spread": [7.0, 5.6, 4.8]}}}, "other_reactions": [{"equation": "[C₂H₃O₂]* + Ru(acac)₃ → acac* + [C₂H₃O₂]Ru(acac)₂, where the inhibitor's group is in square brackets", "doubts": ["Some of these results are doubtful; see the notes after them."], "r²SCAN+rVV10": {"reaction_energy_with_the_by_product_in_the_gas_eV": 0.79}, "notes_on_the_results": {"doubts": ["The surface without what leaves was built afresh from the undisturbed layer, which gave a lower form than the search's own. No path to that form was searched."]}}], "notes_on_the_results": {"doubts": ["The bound precursor comes within 2.7 Å of its periodic image, so its energy includes that contact."]}}}, "comparison": {"about": "These are calculated steps on ideal slabs, and no forecast of whether or where a film grows, even where the methods agree. A rule that we built on such steps called 22 of 50 published cases of selective deposition rightly (44%), where always saying “no selectivity” gets 25. What follows comes from the same states as the rates above. The precursor's uptake is how often an empty site gains it for at least a second. Where the bound molecule stays that long, every collision is assumed to count, less any that a calculated saddle before that state turns back. Otherwise it's the collisions times the chance of its likeliest reaction that leaves its central atom there. It has a range where a product can fall back or carry that atom off, or where the whole molecule, if it ignored its neighbours, would fill most sites but leaves within a second, as the further step that uses that state up takes a second or no time. Where r²SCAN+rVV10 has a by-product leave within that second, its calculated exit is the further step, and gives no range. By our own criterion the inhibitor stays where a lone molecule takes the layer's form within 100 s at 100 Pa, and then can't return to the gas within a second. A form that loses an H to a metal, or an acidic one to a bare metallic nitride's N or a metal's adsorbed O (whose hop to the metal is assumed), stays instead unless it's over 0.2 eV uphill in free energy, with that H adsorbed or gone as H₂ at 0.1 Pa, and always where we lack the H's energy. The layer is then taken to be complete, unless heat removes one of its molecules, or takes one over the top of a scission on a metal (other than a β hydrogen's), within a second, which may only thin it, and the precursor then has no rate. Nor has it where a form that wouldn't last crosses such a top, or loses one of two fragments other than H, sooner than it returns to the gas. Otherwise, where no form stays the surface is taken to be clean, though a few molecules may still break there, and where only another form does, whose layer wasn't calculated, the precursor has no rate. A layer is full by our own cut-off on what a further molecule gains, and a missing molecule's site is as it was before the inhibitor came. Further bonds, cross-links and reactions of a molecule's leftover ligands are left out, and only a few sorts of loss were searched. A form that has given off a by-product is assumed not to return, though on a hydroxylated oxide it might, by taking a neighbouring OH's proton.", "the_inhibitor's_fate": {"Ru(0001)": {"note": "These leave out a possible way of decomposing, which wasn't searched.", "r²SCAN+rVV10": ["stays", "stays", "stays"], "rev-vdW-DF2": ["stays", "stays", "stays"], "optB88-vdW": ["stays", "stays", "stays"]}, "SiO₂": {"r²SCAN+rVV10": ["is thinned by heat", "is thinned by heat", "is thinned by heat"], "rev-vdW-DF2": ["is thinned by heat", "is thinned by heat", "is thinned by heat"], "optB88-vdW": ["is thinned by heat", "is thinned by heat", "is thinned by heat"], "HSE06-D3(BJ)": ["stays", "is thinned by heat", "is thinned by heat"], "ωB97M-V": ["is thinned by heat", "is thinned by heat", "is thinned by heat"]}}, "at_250_C": {"the inhibitor": "By r²SCAN+rVV10, on Ru(0001) the inhibitor stays, and on SiO₂ it is thinned by heat. On Ru(0001) the layer may decompose far sooner than calculated, by a scission that wasn't searched. On SiO₂ heat removes a better-held molecule of the layer in about 10^-3 s (C₂H₃O₂* + H* → AcOH, +1.6 eV), but that uses up the acidic H, and so only thins it. What that leaves can differ from the calculated gap. The film's own surface is like Ru(0001), so in this model further doses of the inhibitor would fare on the film as they do there."}}}